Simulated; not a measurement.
{"formula": "Ba2YInTe5", "space_group": "Cmc2_1", "property": "band gap", "method": {"name": "HSE06, without phonons or spin–orbit coupling, but for the values that name the coupling", "program": "dft", "known_error": "In our tests on 150 semiconductors to which it gave 1 to 4 eV, HSE06 missed the measured gap by 0.3 eV on average, and was up to about 1 eV too narrow in ionic ones."}, "notes": ["The change that spin–orbit coupling makes to the gap is from HSE06 made self-consistent with it.", "In our tests on 16 gaps under 4 eV, HSE06 with the coupling was 0.2 eV narrower than measured on average, and it can be 1 eV narrower in an ionic crystal."], "values": {"band_gap_eV": 1.4, "gap_type": "direct", "valence_top_at": "Γ", "conduction_bottom_at": "Γ", "least_direct_gap_eV": 1.4, "band_gap_with_spin_orbit_eV": 1.14, "least_direct_gap_with_spin_orbit_eV": 1.14}, "measured": ["Measured: band gap 1.36 eV (powder, diffuse reflectance)."], "structure": {"cell": {"a": 4.545, "b": 20.228, "c": 14.189}, "sites": [["Ba", "4a", 0, 0.1191, 0], ["Ba", "4a", 0, 0.1304, 0.3663], ["Y", "4a", 0, 0.2088, 0.6642], ["In", "4a", 0, 0.444, 0.249], ["Te", "4a", 0, 0.049, 0.6316], ["Te", "4a", 0, 0.2922, 0.0207], ["Te", "4a", 0, 0.3097, 0.3174], ["Te", "4a", 0, 0.3563, 0.681], ["Te", "4a", 0, 0.4956, 0.921]], "relaxed_in": "r²SCAN+rVV10", "starting_structure": "a measured one from the Crystallography Open Database"}, "ground_state": {"method": "r²SCAN+rVV10", "program": "dft", "energy_above_hull_meV_per_atom": 0, "band_gap_eV": 1.06, "band_gap_with_spin_orbit_eV": 0.82, "magnetic_order": "none"}, "run_times": {"this_property": ["HSE06 single point, 2 runs (18 atoms): 24 s (10 k-points) and 43 s (24 k-points) on 32 vCPUs (Intel Xeon).", "HSE06+SOC single point (18 atoms, 10 k-points): 1.8 min on 32 vCPUs (AMD EPYC).", "Together these used 94 vCPU-minutes."]}}